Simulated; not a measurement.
{"formula": "IrAs3", "space_group": "Im-3", "property": "point defect", "of": {"defect": "Ir vacancy"}, "method": {"name": "HSE06 supercell at one k-point, with the atoms held where r²SCAN left them after a search in PBEsol, and corrected for its size", "program": "VASP 6.6.1, with our DFT code for the band gap and the permittivities, and pydefect 0.10.1 for the correction", "known_error": "This sort of defect wasn't checked systematically, but donors' levels deeper than 0.1 eV were 0.3 eV from measured ones on average, and anion vacancies' 0.5 eV."}, "notes": ["Charges from +3 to −3 were calculated, in a supercell of 64 atoms whose images lie 12.0 Å apart. There, at one mean-value k-point, away from Γ, VASP relaxed 21 defect structures with PBEsol, and then, with r²SCAN, the best at each charge that the defect held. A relaxation stops, often at its first step in the second functional, once it is predicted to gain under 4 meV more in the first or 8 meV in the second, and that gain is counted. One that runs out of steps may have up to 50 meV left. The size correction (after Kumagai and Oba) uses a static permittivity of 18.9, from our DFT code's perturbation theory with r²SCAN. That functional gives this crystal a direct gap of only 0.39 eV, so the permittivity is a rough one, from a coarse k-mesh that avoids the points of high symmetry."], "caution": "Some of these results are doubtful; see the notes after them.", "structure": {"cell": {"a": 8.514}, "sites": [["Ir", "8c", 0.25, 0.25, 0.25], ["As", "24g", 0, 0.1451, 0.3479]], "relaxed_in": "r²SCAN", "starting_structure": "a measured one from the Crystallography Open Database"}, "values": {"host_band_gap_eV": 0.75}, "ground_state": {"method": "r²SCAN", "program": "our DFT code", "energy_above_hull_meV_per_atom": 0, "magnetic_order": "none"}, "notes_on_the_results": {"notes": ["VASP then ran HSE06 on three of the defect's structures and on the perfect cell, with the atoms held. Those are the states that were stable in r²SCAN or might become so, and the hybrid hasn't tested any other charge. The valence-band top is the perfect cell's highest level, moved by r²SCAN's step from its k-point to the true top, and the gap of 0.8 eV is HSE06's by our DFT code. These values leave out spin–orbit coupling, which widens the ground state's gap by 0.03 eV.", "As the Fermi level rises through the gap, the defect's charge seems to go from 0 to −1, then −2, then −3. (0/−1) isn't settled: at a charge of 0, a further hole may well be held like the one before it, but this method can't show by how much. (−1/−2) isn't settled: at a charge of −1, a further hole may well be held like the one before it, but this method can't show by how much. (−2/−3) lies 0.20 eV above the valence-band top and 0.55 eV below the conduction-band bottom. It isn't known whether the defect can turn positive.", "Counting from the valence-band top, the study from r²SCAN's energies, in the same gap, has (0/−1) not settled; (−1/−2) not settled; (−2/−3) at 0.17 eV. Not all of that study's levels are settled.", "At a charge of −2, with one unpaired electron and 44% of the atoms' spin on four As, its 6 nearest As (at first 2.45 Å away) move about 0.05 Å inwards. At a charge of −3, its 6 nearest As (at first 2.45 Å away) move about 0.05 Å inwards.", "These further numbers aren't settled. By HSE06's own states, at −1, −2 and −3, (−1/−2) lies 0.06 eV inside the valence band.", "The study in r²SCAN has these doubts, which the hybrid hasn't tested. Two or more of the vacancy's holes can bond the anions around it in many ways, and the search began from few of those. In our tests on cations' vacancies a wider one lowered some states by over 1 eV, and changed the stable charges of 25 of 38, mostly by adding a positive one low in the gap. So at the charges that hold that many holes the energy may be too high, and a stable charge or a level may be missing or wrong.", "The remaining notes are on the crystal's structure and ground state.", "In r²SCAN, a gap as narrow as this crystal's is often half the real one, or less."]}, "run_times": {"this_property": ["Our DFT code, r²SCAN single point (16 atoms, 3×3×3 k-mesh): 6 s on 4 vCPUs (AMD EPYC).", "Our DFT code, HSE06 single point (16 atoms, 4×4×4 k-mesh): 39 s on 16 vCPUs (AMD EPYC).", "Our DFT code, r²SCAN single point with band energies (16 atoms, 4×4×4 k-mesh, bands at 4 k-points): 13 s on 4 vCPUs (AMD EPYC).", "Our DFT code, r²SCAN DFPT permittivity and Born charges with their ground state (16 atoms, 3×3×3 k-mesh): 4.1 min on 16 vCPUs (AMD EPYC).", "Our DFT code, r²SCAN DFPT Γ-point phonons with their ground state (16 atoms, 3×3×3 k-mesh): 8.6 min on 16 vCPUs (AMD EPYC).", "pydefect, finite-size charge corrections, 29 runs: 2 to 3 s each on 4 vCPUs (Intel Xeon), summing to 62 s.", "Its runs, timed or not, include those on the perfect crystal, and the semilocal search for the defect's structures."]}}